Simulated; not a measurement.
{"formula": "Cs2NaBiCl6", "space_group": "Fm-3m", "property": "relaxed structure and ground state", "method": {"name": "vdW-DF-cx", "program": "VASP 6.6.1", "in_general": "The crystal is relaxed with density functional theory in VASP, a plane-wave PAW code, using vdW-DF-cx, a nonlocal van der Waals functional, with spin. DFT starts from a learned potential's guess (PET-MAD or PET-OMat) where that lies near the starting structure, and from the starting structure too where the guess goes far. A few collinear magnetic orders are tried wherever a moment survives, and the relaxation keeps the starting symmetry unless such an order lowers it. All this is at 0 K, for perfectly ordered crystals, without zero-point energy, spin–orbit coupling or a Hubbard U. VASP gives the energies, forces and stresses, and our own optimiser moves the atoms and the cell, with the stress corrected for the finite cutoff.", "caveats": ["Spin–orbit coupling, which is left out, may narrow this gap. In our tests on 266 insulators with bismuth, pooled over methods from PBE and r²SCAN to hybrids and G₀W₀, it took 0.45 eV off the gap in the median, and up to 1.7."]}, "values": {"volume_Å3_per_atom": 32.02, "density_g_per_cm3": 3.69, "formation_energy_eV_per_atom": -1.787, "band_gap_eV": 3.75, "least_direct_gap_eV": 3.91, "magnetic_order": "none"}, "structure": {"cell": {"a": 10.859}, "sites": [["Cs", "8c", 0.25, 0.25, 0.25], ["Na", "4a", 0, 0, 0], ["Bi", "4b", 0.5, 0.5, 0.5], ["Cl", "24e", 0.2518, 0, 0]], "relaxed_in": "vdW-DF-cx", "starting_structure": "a measured one from the Crystallography Open Database", "before_relaxation": {"space_group": "Fm-3m", "cell": {"a": 10.843}, "sites": [["Cs", "8c", 0.25, 0.25, 0.25], ["Na", "4a", 0, 0, 0], ["Bi", "4b", 0.5, 0.5, 0.5], ["Cl", "24e", 0.2523, 0, 0]]}}, "measured": ["Measured at 298 K: a = 10.843 Å (Majher et al., Chemistry of Materials, 2019; COD 4002957). The relaxed volume is 0.4% larger. In the measured cell, the relaxed fractional coordinates put every atom within 0.01 Å of its measured place."], "notes_on_the_results": {"notes": ["Relaxed Cs₂NaBiCl₆: space group Fm-3m, 10 atoms in the primitive cell, 32.02 Å³ per atom, 3.69 g/cm³", "Neighbours: Cs has 12 Cl at 3.84 Å [CsCl₁₂ cuboctahedron]. Na has 6 Cl at 2.73 Å [NaCl₆ octahedron]. Bi has 6 Cl at 2.70 Å [BiCl₆ octahedron]. Cl has 1 Bi at 2.70 Å, 1 Na at 2.73 Å and 4 Cs at 3.84 Å.", "Formation energy: −1.787 eV per atom, from bcc Cs (space group Im-3m), bcc Na (space group Im-3m), rhombohedral Bi (space group R-3m) and Cl₂ molecules.", "Magnetism: no moments survive from a start with parallel spins.", "Band gap (vdW-DF-cx): 3.75 eV, indirect, from W to L. The least direct gap is 3.91 eV, at L. Spin–orbit coupling, which is left out, may narrow this gap. In our tests on 266 insulators with bismuth, pooled over methods from PBE and r²SCAN to hybrids and G₀W₀, it took 0.45 eV off the gap in the median, and up to 1.7."]}, "run_times": {"this_calculation": ["VASP, vdW-DF-cx single point, 2 runs (10 atoms): 32 s (16 k-points, spin-polarised, light settings) and 50 s (4×4×4 k-mesh) on 16 vCPUs (Intel Xeon).", "The learned potential PET-OMat, finite-difference Hessian to precondition DFT's relaxation (10 atoms): 10 s on 4 vCPUs (AMD EPYC).", "VASP, vdW-DF-cx relaxation (10 atoms, 16 k-points, 3 steps): 91 s on 16 vCPUs (AMD EPYC).", "VASP, vdW-DF-cx single point with band energies (10 atoms, 3×3×3 k-mesh, bands at 33 k-points): 92 s on 16 vCPUs (AMD EPYC).", "Together these used 71 vCPU-minutes."]}}